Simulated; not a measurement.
{"formula": "SrMgF4", "space_group": "P2_1/c", "property": "band gap", "method": {"name": "HSE06, without phonons or spin–orbit coupling, but for the values that name the coupling", "program": "dft"}, "caution": "The crystal's structure or ground state is in some doubt; see the notes after the results.", "values": {"band_gap_eV": 9.01, "gap_type": "direct", "valence_top_at": "Γ", "conduction_bottom_at": "Γ", "least_direct_gap_eV": 9.01, "band_gap_with_spin_orbit_eV": 9.0}, "structure": {"cell": {"a": 5.396, "b": 5.519, "c": 5.418, "beta": 95.37}, "sites": [["Sr", "2a", 0, 0, 0], ["Mg", "2d", 0.5, 0, 0.5], ["F", "4e", 0.1837, 0.136, 0.3992], ["F", "4e", 0.3594, 0.7038, 0.2741]], "relaxed_in": "r²SCAN", "starting_structure": "a calculated one from the Alexandria database"}, "ground_state": {"method": "r²SCAN", "program": "dft", "energy_above_hull_meV_per_atom": 75, "band_gap_eV": 7.68, "magnetic_order": "none"}, "notes_on_the_results": {"notes": ["The gap with spin–orbit coupling is HSE06's, less the 0.01 eV that the coupling takes from the gap in r²SCAN on this structure.", "The remaining notes are on the crystal's structure and ground state.", "Another structure of this formula, a measured one (COD 2012071) in space group P2_1, lies 59 meV per atom below the crystal."], "on_the_method": {"known_error": "In our tests on 19 halides to which it gave over 6 eV, HSE06 was 2 eV narrower than the measured gap on average."}}, "run_times": {"this_property": ["HSE06 single point with band energies (12 atoms, 36 k-points, bands at 7 k-points): 13 s on 16 vCPUs (Intel Xeon).", "r²SCAN+SOC single point with band energies (12 atoms, 60 k-points, with a search for the band edges over many further k-points): 12 s on 16 vCPUs (Intel Xeon).", "Together these used 6.7 vCPU-minutes.", "Of these, the runs added for a study of the band edges with spin–orbit coupling (methods run: r²SCAN+SOC) used 3.2 vCPU-minutes.", "A calculation may also rest on runs that weren't added for it."]}}